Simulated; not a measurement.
{"formula": "NaLiFe(PO4)F", "space_group": "Pnma", "property": "electric field gradients and quadrupole couplings", "method": {"name": "r²SCAN+U (U = 2.5 eV on Fe)", "program": "dft", "known_error": "In our tests on 74 crystals, none a known magnet or with a U, 83 quadrupole couplings lay typically 10% from the measured ones, but small ones can be far off, and in four salts with nearly degenerate d orbitals Fe's Mössbauer splittings were mostly 1.6 to 3 times too large."}, "notes": ["The gradients are for atoms at rest. Vzz is the tensor's principal value of largest size. A coupling is the size of eQVzz/h, for the isotope's tabulated quadrupole moment Q (Stone, IAEA, INDC(NDS)-0833, 2021). A site's number counts its element's sites in the structure's order.", "The gradients are those of the magnetic state, whose order, uneven filling of the orbitals or slight distortion can give a site a gradient or an asymmetry that the structure's symmetry forbids. Where it makes a site's atoms differ, the largest is given. An NQR line leaves out the hyperfine field of that order, which would split it.", "The remaining notes are on the crystal's structure and ground state.", "In our tests on oxides, the gap in r²SCAN with a U missed measured ones by 0.5 eV on average, and was about as often too wide as too narrow.", "r²SCAN+U can choose the wrong magnetic order, or give one to a crystal that really has none."], "caution": "The crystal's structure or ground state is in some doubt; see the notes after the results.", "values": {"sites": {"Na": {"Vzz_1e21_V_per_m2": 0.98, "asymmetry": 0.63, "Vzz_axis": "at 69° to its shortest bond (to O)", "isotope": "23Na", "quadrupole_coupling_size_MHz": 2.48, "highest_NQR_line_MHz": 1.32}, "Li1": {"Vzz_1e21_V_per_m2": 0.096, "asymmetry": 0.57, "isotope": "7Li", "quadrupole_coupling_size_MHz": 0.092, "highest_NQR_line_MHz": 0.049}, "Li2": {"Vzz_1e21_V_per_m2": -0.033, "asymmetry": 0.65, "isotope": "7Li", "quadrupole_coupling_size_MHz": 0.032, "highest_NQR_line_MHz": 0.017}, "Fe1": {"Vzz_1e21_V_per_m2": 16.3, "asymmetry": 0.41}, "Fe2": {"Vzz_1e21_V_per_m2": 15.6, "asymmetry": 0.17}, "P1": {"Vzz_1e21_V_per_m2": -1.43, "asymmetry": 0.42}, "P2": {"Vzz_1e21_V_per_m2": -2.25, "asymmetry": 0.59}, "O1": {"Vzz_1e21_V_per_m2": 8.7, "asymmetry": 0.15, "isotope": "17O", "quadrupole_coupling_size_MHz": 5.39, "highest_NQR_line_MHz": 1.61}, "O2": {"Vzz_1e21_V_per_m2": 8.04, "asymmetry": 0.18, "isotope": "17O", "quadrupole_coupling_size_MHz": 4.98, "highest_NQR_line_MHz": 1.48}, "O3": {"Vzz_1e21_V_per_m2": 8.36, "asymmetry": 0.3, "isotope": "17O", "quadrupole_coupling_size_MHz": 5.18, "highest_NQR_line_MHz": 1.53}, "O4": {"Vzz_1e21_V_per_m2": 8.91, "asymmetry": 0.23, "isotope": "17O", "quadrupole_coupling_size_MHz": 5.51, "highest_NQR_line_MHz": 1.64}, "O5": {"Vzz_1e21_V_per_m2": 9.1, "asymmetry": 0.3, "isotope": "17O", "quadrupole_coupling_size_MHz": 5.63, "highest_NQR_line_MHz": 1.66}, "O6": {"Vzz_1e21_V_per_m2": 8.78, "asymmetry": 0.28, "isotope": "17O", "quadrupole_coupling_size_MHz": 5.44, "highest_NQR_line_MHz": 1.61}, "F1": {"Vzz_1e21_V_per_m2": -2.41, "asymmetry": 0.16}, "F2": {"Vzz_1e21_V_per_m2": -2.69, "asymmetry": 0.52}}}, "structure": {"cell": {"a": 10.994, "b": 6.339, "c": 11.409}, "sites": [["Na", "8d", 0.2247, 0.0074, 0.1513], ["Li", "4c", 0.272, 0.25, 0.9088], ["Li", "4c", 0.4449, 0.25, 0.268], ["Fe", "4a", 0, 0, 0], ["Fe", "4b", 0, 0, 0.5], ["P", "4c", 0.042, 0.25, 0.7581], ["P", "4c", 0.2458, 0.25, 0.42], ["O", "4c", 0.1812, 0.25, 0.7591], ["O", "4c", 0.2659, 0.25, 0.2888], ["O", "4c", 0.3719, 0.25, 0.4833], ["O", "4c", 0.4917, 0.25, 0.8685], ["O", "8d", 0.0065, 0.5483, 0.179], ["O", "8d", 0.1791, 0.0495, 0.462], ["F", "4c", 0.1325, 0.25, 0.0269], ["F", "4c", 0.4355, 0.25, 0.1083]], "relaxed_in": "r²SCAN+U (U = 2.5 eV on Fe)", "starting_structure": "a calculated one from the Materials Project"}, "ground_state": {"method": "r²SCAN+U", "program": "dft", "energy_above_hull_meV_per_atom": 4, "magnetic_order": "ferrimagnetic"}, "notes_on_the_results": {"notes": ["The remaining notes are on the crystal's structure and ground state.", "Its opposed Fe moments are equal, as in an antiferromagnet, and it counts as ferrimagnetic only because no symmetry relates their sites.", "In rougher runs, whose k-points may differ, another magnetic order lies only 1.9 meV per Fe above the one that is given, and has a gap in r²SCAN+U that is about 0.4 eV wider.", "The electrons with a U may settle in several states, and this is the lowest that a search found in this cell."]}, "run_times": {"this_property": ["r²SCAN+U single point with electric field gradients (72 atoms, 48 k-points, spin-polarised): 2.8 min on 16 vCPUs (AMD EPYC)."]}}